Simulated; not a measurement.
{"formula": "CaWON2", "space_group": "Pmc2_1", "property": "elastic stiffness", "method": {"name": "r²SCAN, from the stresses under small strains with the atoms relaxed, at 0 K", "program": "dft", "known_error": "In our tests of r²SCAN on semiconductors and insulators without moments, the bulk modulus was typically 6% from the measured one (167 crystals), and the shear modulus 4%, mostly too high (57)."}, "notes": ["The values leave out spin–orbit coupling.", "The remaining notes are on the crystal's structure and ground state.", "The gap in r²SCAN is typically 20 to 30% too narrow, by our tests."], "caution": "Some of these results are doubtful; see the notes after them.", "values": {"bulk_modulus_GPa": null, "shear_modulus_GPa": null, "young_modulus_GPa": null, "poisson_ratio": null, "elastically_stable": null, "elastic_constants_GPa": null, "density_g_per_cm3": 6.93}, "structure": {"cell": {"a": 3.626, "b": 6.101, "c": 5.801}, "sites": [["Ca", "2a", 0, 0.1614, 0], ["W", "2b", 0.5, 0.3154, 0.4797], ["O", "2b", 0.5, 0.1027, 0.7203], ["N", "2a", 0, 0.2299, 0.4074], ["N", "2b", 0.5, 0.431, 0.1347]], "relaxed_in": "r²SCAN", "starting_structure": "a calculated one from the Open Quantum Materials Database"}, "ground_state": {"method": "r²SCAN", "program": "dft", "energy_above_hull_meV_per_atom": 0, "magnetic_order": "none"}, "notes_on_the_results": {"notes": ["Two cells with opposite strains lie on average 0.70 meV per atom lower than they would if their stress were linear in the strain, so the stresses give no reliable elastic constants. That happens where the structure is a shallow saddle at 0 K, so that a small strain of either sign tips its atoms off their places.", "A linear fit to the stresses all the same gives, in GPa, C₁₁ = 295, C₁₂ = 146, C₁₃ = 119, C₂₂ = 161, C₂₃ = 62.9, C₃₃ = 214, C₄₄ = 62.6, C₅₅ = 75.0, C₆₆ = 15.7 (atoms relaxed under strains of about 1%, x along a and y in the plane of a and b). Hill's mean of those gives a bulk modulus of 134 GPa and a shear modulus of 45.1 GPa. These numbers may be far off, and don't count as results."]}, "run_times": {"this_property": ["r²SCAN relaxation in a fixed cell for the elastic constants, 6 runs (10 atoms, 144 k-points): from 11 s (6 steps) to 21 s (8 steps) on 16 vCPUs (AMD EPYC), summing to 84 s.", "r²SCAN relaxation in a fixed cell for the elastic constants (10 atoms, 144 k-points, 1 step): 13 s on 4 vCPUs (AMD EPYC).", "Together these used 23 vCPU-minutes."]}}